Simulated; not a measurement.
{"formula": "Cs2Hg3I8", "space_group": "Cm", "property": "an insulator's band gap by Slater's half-occupation idea, a semilocal stand-in for GW", "method": {"name": "the DFT-1/2 method, starting from the crystal as relaxed in r²SCAN+rVV10", "program": "VASP 6.6.1; Quantum ESPRESSO 7.5 for the free atoms' tabulated potentials", "run_in": "PBEsol-1/2", "in_general": "Ferreira, Marques and Teles's method (2008) adds to PBEsol the change in an atom's potential on losing half an electron, cut off to give the widest gap. It is self-consistent, without spin–orbit coupling. Against Tran and Blaha's measured gaps (2017), ours average 0.3 eV too wide for 32 semiconductors (at worst 1.0), and too narrow for five wide-gap oxides (0.5), seven wide-gap halides (1.0), and copper(I) oxide and halides (0.9). Quantum ESPRESSO's atomic code gives that change in the potential, and VASP the levels. Our own scripts trim the change, add it to the PAW data, choose the shells and radii, and find the band edges.", "caveats": ["Its base functional and its rule for d shells were kept here partly because the alternatives overshot measured gaps further, and this crystal may have been among those compared."]}, "caution": "Some of these results are doubtful; see the notes after them.", "structure": {"cell": {"a": 7.37, "b": 21.858, "c": 7.665, "beta": 110.16}, "sites": [["Cs", "4b", 0, 0.1309, 0], ["Hg", "2a", 0.2257, 0, 0.5516], ["Hg", "4b", 0.3784, 0.1942, 0.6405], ["I", "2a", 0.3204, 0, 0.9272], ["I", "2a", 0.8759, 0, 0.2753], ["I", "4b", 0.0101, 0.3067, 1.0202], ["I", "4b", 0.4606, 0.3086, 0.4961], ["I", "4b", 0.4777, 0.0943, 0.4646]], "relaxed_in": "r²SCAN+rVV10", "starting_structure": "a calculated one from the Materials Project"}, "values": {"band_gap_in_PBEsol-1/2_in_eV": 2.49, "excess_of_the_least_direct_gap_over_the_band_gap_in_PBEsol-1/2_in_eV": 0}, "notes_on_the_results": {"notes": ["Band gap in PBEsol-1/2, by VASP, on the structure that r²SCAN+rVV10 gave: 2.49 eV, direct, at Γ.", "In plain PBEsol, the valence top's projection on the atoms' orbitals is 90% I p. Half an electron was taken from I 5p.", "The radius was scanned on a coarser k-mesh, where plain PBEsol gives a gap of 1.62 eV. With I 5p's potential cut off at 1.73, 2.02 and 2.37 Å, the gap is 2.27, 2.48 and 2.42 eV, so 2.12 Å was taken, at the peak of a curve through those.", "With the correction, Hg 5d holds 12% of the top on that mesh, short of the quarter from which a shell is corrected. Correcting it too would give 2.70 eV there, in place of 2.49. That threshold is only a convention, and a like crystal may fall on its other side.", "With the correction, the projection is 85% I p and 12% Hg d at the valence top, and 45% Hg s, 40% I p and 12% I s at the conduction bottom. Only 57% of the bottom projects on the atoms' orbitals, so much of it lies outside their spheres, which those shares don't show.", "Band gap in r²SCAN+rVV10 itself, by our DFT code in the ground state: 2.03 eV, direct, at Γ."]}, "run_times": {"this_calculation": ["VASP, PBEsol-1/2 ground state and band-edge search, with the coarser runs that choose the correction (13 atoms, 20 k-points): 8.1 min on 16 vCPUs (AMD EPYC)."]}}